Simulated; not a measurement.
{"formula": "La2Pt4ZnAs3", "space_group": "P-4m2", "property": "optical response and colour of a metal", "method": {"name": "r²SCAN", "program": "dft", "known_error": "In our tests on 21 metals, its reflectance near 633 nm missed the measured one by 4 percentage points in the median, but by 19 to 28 in copper, TiN and AuAl₂, and in an earlier test by 38 in VN."}, "notes": ["The spectrum is that of independent particles, without local fields or spin–orbit coupling. The free electrons' damping isn't calculated, but taken as 0.1 eV. The transitions between bands are smeared by 0.1 eV, and their lifetimes, which would smooth peaks and dips, are left out.", "A reflectance is a flat surface's at normal incidence, and the colour is that of its mirror reflection in daylight. They and ε are means over polarisations. The film is free-standing and has that mean ε, and the sunlight is AM1.5G. The sphere is far smaller than the wavelength, and a value for a range is a mean over photon energy.", "r²SCAN misplaces the f levels of La, so the transitions from or to them are unreliable.", "The lowest plasmon is taken as the first energy at which ε₁ rises through zero with an ε₂ under 2, or under 5 if that zero is sharp. The strongest peak of energy loss can lie far higher. Over 8 eV ε₁ often grazes zero, so the plasmon can be many eV wide, and another zero could have counted. Its energy hasn't been tested against measurement."], "values": {"unscreened_plasma_energy_of_free_electrons_eV": 3.75, "least_unscreened_plasma_energy_over_polarisations_eV": 3.16, "polarisation_of_plasmon_and_onset": "across c", "lowest_plasmon_eV": 13.37, "interband_onset_eV": null, "reflectance_percent": {"450 nm": 45, "550 nm": 46, "633 nm": 47, "650 nm": 47}, "permittivity_at_633_nm": {"ε1": 4.1, "ε2": 16}, "interband_ε2": {"0.5 eV": 84, "0.75 eV": 29, "1 eV": 17, "1.25 eV": 16, "1.5 eV": 13, "2 eV": 16, "3 eV": 12, "5 eV": 8.2}, "colour_CIELAB": {"L*": 73, "a*": 2, "b*": 1, "C*": 2}, "sunlight_absorbed_by_an_opaque_piece_percent": 49, "daylight_through_a_10_nm_film_percent": 30, "width_of_hyperbolic_range_eV": 0.0, "absorption_of_a_small_sphere_in_water_um2_per_um3": {"400 to 700 nm": 16, "700 to 1350 nm": 8.1}, "mean_interband_ε2_from_800_to_2500_nm": 26}, "structure": {"cell": {"a": 4.402, "c": 10.07}, "sites": [["La", "2g", 0, 0.5, 0.2444], ["Pt", "1a", 0, 0, 0], ["Pt", "1b", 0.5, 0.5, 0], ["Pt", "2g", 0, 0.5, 0.6221], ["Zn", "1c", 0.5, 0.5, 0.5], ["As", "1d", 0, 0, 0.5], ["As", "2g", 0, 0.5, 0.867]], "relaxed_in": "r²SCAN", "starting_structure": "a calculated one from the Alexandria database"}, "ground_state": {"method": "r²SCAN", "program": "dft", "energy_above_hull_meV_per_atom": 108, "magnetic_order": "none"}, "notes_on_the_results": {"notes": ["The free electrons' plasma energy is 3.75 eV (4.0 across c and 3.2 along c). The plasmon is given for light polarised across c, where the crystal conducts best. That polarisation's ε₁ first rises through zero at 1.34 eV, but with an ε₂ of 15 that is too damped to count as a plasmon. The lowest zero that is sharp, or has little loss, is the plasmon at 13.37 eV.", "For light polarised across c, the ε₂ of the transitions between bands is already over 1 at 0.3 eV, the lowest energy that is looked at, so no onset is given. A clear window, in which it stays under 1 just above the plasmon, is looked for only where the plasmon lies under 5 eV.", "At 633 nm, depending on the polarisation, it reflects 45% across c and 52% along c, a contrast of 6 points by the unrounded values.", "The absorption of a small sphere of it in water has no strong, clear peak between 0.5 and 5 eV, but rises to 47 μm² per μm³ by 5 eV. The sphere's plasmon needs ε₁ near −3.5 and a small ε₂.", "From 6.61 eV to 7.05 eV, ε₁ is negative for one polarisation and positive for another, and that is the widest of several such stretches. But to count as hyperbolic it has to be larger in size than ε₂ in both, and no such range is 0.05 eV wide. Within that stretch it comes nearest at 6.80 eV, where ε is −1.2 + 7.9i across c and 1.2 + 7.4i along c."]}, "run_times": {"this_property": ["r²SCAN single point with independent-particle optics (10 atoms, 294 k-points, 147-point k-mesh for the optics, 179 bands, k·p interpolation between the k-points): 2.4 min on 4 vCPUs (Intel Xeon)."]}}